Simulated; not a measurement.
{"formula": "MgSn(BO3)2", "space_group": "R-3", "property": "Raman spectrum", "method": {"name": "harmonic modes at Γ, from force constants, Born charges and Raman tensors by perturbation theory in r²SCAN, with Placzek's formula for a powder's areas at 532 nm and 300 K, off resonance", "program": "The DFT code, with our own scripts for the modes, their symmetries and their areas", "known_error": "In our tests on 40 insulators, half of 110 measured Raman lines were met within 1.4%, and nine in ten within 7%; the line of largest area was the one that is measured strongest in 8 of 10 crystals (whose spectra we took from memory), and no efficiency was set against a measured one."}, "notes": ["Strongest means of largest area. Widths aren't calculated, and a narrow line may stand taller.", "Only a few kinds of bond are examined in naming a mode's motion, so it may also stretch others.", "The values leave out spin–orbit coupling.", "The remaining notes are on the crystal's structure and ground state.", "The gap in r²SCAN is typically 20 to 30% too narrow, by our tests."], "values": {"lines_allowed_by_symmetry": 8, "strongest_line_cm-1": 476, "strongest_line_percent_of_area": 75, "strongest_line_efficiency_1e-9_per_cm_per_sr": 130, "total_efficiency_1e-9_per_cm_per_sr": 170, "lines": [{"frequency_cm-1": 259, "symmetry": "Eg", "area_percent_of_strongest": 2, "kinetic_energy_and_motion": "O 87%; shifts BO₃ groups"}, {"frequency_cm-1": 344, "symmetry": "Ag", "area_percent_of_strongest": 8, "kinetic_energy_and_motion": "O 84%, B 16%; shifts BO₃ groups"}, {"frequency_cm-1": 400, "symmetry": "Eg", "area_percent_of_strongest": 5, "kinetic_energy_and_motion": "O 96%; turns BO₃ groups"}, {"frequency_cm-1": 476, "symmetry": "Ag", "area_percent_of_strongest": 100, "kinetic_energy_and_motion": "O 77%, B 23%; turns BO₃ groups"}, {"frequency_cm-1": 659, "symmetry": "Eg", "area_percent_of_strongest": 2, "kinetic_energy_and_motion": "O 93%; bends BO₃ groups"}, {"frequency_cm-1": 746, "symmetry": "Ag", "area_percent_of_strongest": 10, "kinetic_energy_and_motion": "B 61%, O 39%; bends BO₃ groups"}, {"frequency_cm-1": 939, "symmetry": "Ag", "area_percent_of_strongest": 2, "kinetic_energy_and_motion": "O 100%; stretches B–O symmetrically"}, {"frequency_cm-1": 1247, "symmetry": "Eg", "area_percent_of_strongest": 5, "kinetic_energy_and_motion": "B 76%, O 24%; stretches B–O antisymmetrically"}], "optical_modes_by_where_symmetry_allows_them": {"Raman": "4Ag + 4Eg", "infrared": "5Au + 5Eu"}, "mean_electronic_permittivity": 3.17}, "structure": {"cell": {"a": 4.715, "c": 14.937}, "sites": [["Mg", "3a", 0, 0, 0], ["Sn", "3b", 0, 0, 0.5], ["B", "6c", 0, 0, 0.248], ["O", "18f", 0.0024, 0.2932, 0.2485]], "relaxed_in": "r²SCAN", "starting_structure": "a calculated one from the Materials Project"}, "ground_state": {"method": "r²SCAN", "program": "dft", "energy_above_hull_meV_per_atom": 0, "magnetic_order": "none"}, "notes_on_the_results": {"notes": ["In the vibration at 476 cm⁻¹, with the largest move of an atom taken as 0.1 Å, the first-order changes of length include +0.07 Å for Sn–O (2.07 Å long) and −0.08 Å for Mg–O (2.11 Å long).", "A separate calculation of its harmonic spectrum, by frozen waves, found no imaginary mode at its own wavevectors."]}, "run_times": {"this_property": ["r²SCAN DFPT Γ-point phonons, permittivity and Born charges with their ground state (10 atoms, 100 k-points, further k-points of its own for the field's response): 16 s on 16 vCPUs (AMD EPYC).", "r²SCAN DFPT Raman tensors and χ⁽²⁾ with their ground state (10 atoms, 4×4×4 k-mesh, further k-points of its own for the field's response): 17 s on 16 vCPUs (AMD EPYC).", "Together these used 8.8 vCPU-minutes."]}}